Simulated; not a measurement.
{"material": "Rh(111) on AlPO₄(10−12) (berlinite structure)", "family": "metal films on oxides and halides", "design": {"metal": "Rh(111)", "substrate": "AlPO4(10-12)"}, "interface": "Rh(111) on AlPO₄(10−12) (berlinite structure)", "metal_structure": "fcc", "model": "A clean film on a clean face, at 0 K. It is strained to a common cell with at least six of its atoms to a layer, and never to a smaller one or a multiple of that, even where the two lattices match, so it usually meets the face at many different sites. The work of adhesion is the work to part them, or twice the metal's surface energy if that is less. The contact angle follows from it by the Young–Dupré equation.", "method": "r²SCAN+rVV10 with PAW, in the DFT code. The learned potential PET-MAD searched for the face's reconstruction and the film's placing, and DFT relaxed the lowest that it found, with the ceramic's lower half held and the film's outer layers rigid. There is no dipole correction. The search had left different reconstructions on the slab's top and its underside, and the film was laid on each. The first is the top's, and the second is the underside's, copied to the top. The work is counted from the more stable interface, which is the second, to the lower of the two bare slabs and of the two free films. The structures, the distances and the work before the sides relax are that interface's. The ceramic's surface energy is that of a slab with the lower of those two reconstructions on both sides, by r²SCAN+rVV10, with its own PAW datasets and a smooth cutoff centred on 540 eV. The metal's surface energy is for the film's own strain, by r²SCAN+rVV10, with its own PAW datasets and a smooth cutoff centred on 450 eV. The crystal was strained in the plane as the film is, and its planes' spacing was relaxed. A slab of eight such planes, with one cell in the plane and so no room to reconstruct, was relaxed along its normal, and counted from that crystal. Left free, its planes had moved sideways by under 0.5 Å. With no strain that method gives 2.67 J/m², against 2.67 at 450 eV in the DFT code. Each material's crystal and the ceramic's surface energy were calculated once beforehand, and aren't among this design's timed runs. The crystals are from the DFT code.", "check_against_measurements": {"summary": "The work of adhesion was compared with published wetting, mostly read at second hand (Harding 1970, Ogino 1973, Li 1992, Gladkikh 2015, and others). Nearly all is of liquid drops, whose works were divided by 0.78, the median ratio of the liquids' measured tensions to the calculated surface energies. On 46 pairs, changes were 0.73 J/m² off, against 0.84 for predicting none, but changes of substrate alone were no better than predicting none, and Fe, Co and Ni on silica came out about 1 J/m² too low. So the least change is supported only for a change of metal. A single contact angle, fitted to all pairs, does better, at 0.60. Pairs that reacted in the laboratory were left out, though some are allowed here, such as Ti on MgO. The angle was not scored, and the height and the barrier are unchecked. Three pairs that were found later, on Y₂O₃ and BaTiO₃, were missed by 0.4 to 0.6 J/m², and leave those figures nearly as they are. Only 16 of the listed crystals were compared, so the rest are unchecked, as are films of Sb, Bi and compounds.", "properties": {"work of adhesion": {"bar": "missed, with an error in a change of 0.73 J/m² where at most 0.45 was allowed, and 73% of signs right where 80% were needed", "least_change_taken_as_resolved": "0.8 J/m²"}}, "failed": {"a work of adhesion's change between two substrates": "an error in a change of 0.68 J/m², against a bar of 0.45 and 0.60 for predicting no change"}}, "caution": "Some of these results are doubtful; see the notes after them.", "work_of_adhesion_J_per_m2": 0.88, "work_to_part_J_per_m2": 0.88, "work_to_part_before_sides_relax_J_per_m2": 1.68, "work_to_part_by_PET_MAD_J_per_m2": 0.58, "given_back_as_sides_relax_J_per_m2": {"film": 0.01, "ceramic": 0.79}, "contact_angle_degrees": 132, "metal_surface_energy_J_per_m2": 2.64, "ceramic_surface_energy_mean_of_both_faces_J_per_m2": 1.08, "first_layer_above_highest_ceramic_atom_angstrom": 2.04, "first_layer_to_nearest_ceramic_atom": {"Rh–O": {"least_angstrom": 2.03, "mean_angstrom": 2.84, "film_atoms": 10, "film_atoms_near_the_least": 2, "near_means_within_angstrom": 0.35}, "Rh–Al": {"least_angstrom": 2.58, "mean_angstrom": 3.51, "film_atoms": 10, "film_atoms_near_the_least": 2, "near_means_within_angstrom": 0.35}, "Rh–P": {"least_angstrom": 3.27, "mean_angstrom": 3.67, "film_atoms": 10, "film_atoms_near_the_least": 4, "near_means_within_angstrom": 0.35}}, "in_the_top_angstrom_of_a_cell_of_the_bare_face": "5 O, for the reconstruction under the film", "area_angstrom2": 67.5, "film_principal_strains": [0.0543, 0.0301], "angle_as_laid_between_film_shortest_in_plane_bond_and_face_shortest_repeat_degrees": 29.4, "k_mesh": [5, 2, 1], "electron_barrier_with_HSE06_edges_eV": 3.36, "ceramic_HSE06_gap_on_its_mesh_eV": 7.84, "barrier_range_over_the_middle_atoms_eV": 0.67, "barrier_definition": "The bulk's HSE06 conduction edge, lined up on the electrostatic potential at the slab's middle atoms, less the slab's r²SCAN+rVV10 Fermi level. The range is the span of those atoms' line-ups. That span is between single sites of a thin, relaxed slab, and isn't the mean's error. In 173 test designs the innermost atoms alone moved the mean by at most about 0.25 eV.", "crystals": ["AlPO₄ is indexed in P3221, with a = 4.892 Å, c = 10.889 Å, as DFT relaxed it. It started from the Crystallography Open Database's entry 9006404, which PET-MAD relaxed first."], "structure_relaxed_by_PET_MAD": {"cell_angstrom": [[-1.635, 4.611, 0.0], [-13.004, -4.611, 0.0], [0.0, 0.0, 28.239]], "elements": ["O", "O", "Al", "P", "O", "O", "O", "O", "Al", "P", "O", "O", "O", "O", "P", "Al", "O", "O", "O", "O", "Al", "P", "O", "O", "O", "O", "Al", "P", "O", "O", "O", "O", "P", "Al", "O", "O", "O", "O", "Al", "P", "O", "O", "O", "O", "Al", "P", "O", "O", "O", "O", "P", "Al", "O", "O", "Rh", "Rh", "Rh", "Rh", "Rh", "Rh", "Rh", "Rh", "Rh", "Rh", "Rh", "Rh", "Rh", "Rh", "Rh", "Rh", "Rh", "Rh", "Rh", "Rh", "Rh", "Rh", "Rh", "Rh", "Rh", "Rh", "Rh", "Rh", "Rh", "Rh", "Rh", "Rh", "Rh", "Rh", "Rh", "Rh", "Rh", "Rh", "Rh", "Rh"], "positions_angstrom": [[-1.717, 0.103, 5.5], [-8.666, -0.375, 5.698], [-10.153, 0.272, 6.578], [-2.865, 0.334, 6.524], [-6.642, 1.108, 6.206], [-12.234, -3.357, 6.301], [-3.799, -0.872, 6.6], [-11.198, -1.119, 6.672], [-0.454, 0.154, 6.848], [-7.737, 0.216, 6.794], [-3.781, 1.554, 6.367], [-9.745, -3.112, 6.532], [-1.946, 0.547, 7.758], [-8.841, 1.001, 7.563], [-11.101, -2.605, 7.008], [-5.375, 2.04, 6.966], [-7.082, -0.817, 7.722], [-1.296, 3.596, 7.93], [-11.295, -2.778, 8.524], [-5.792, 1.951, 8.684], [-7.218, -1.161, 9.461], [-1.533, 3.453, 9.464], [-3.398, -0.469, 9.555], [-10.554, -0.31, 9.564], [-2.412, 2.233, 9.752], [-8.168, -2.576, 9.836], [-11.553, -1.703, 9.888], [-5.867, 2.903, 9.888], [-0.629, 0.097, 9.94], [-8.133, 0.194, 10.118], [-13.194, -1.261, 10.17], [-5.647, -1.239, 10.139], [-9.577, 0.611, 10.317], [-2.254, 0.604, 10.251], [-5.366, 2.148, 11.136], [-11.082, -2.515, 11.388], [-9.89, 0.553, 11.85], [-2.671, 0.687, 11.959], [-5.628, 1.939, 12.844], [-11.366, -2.601, 12.894], [-1.81, 2.651, 13.281], [-7.339, -1.488, 12.028], [-12.135, -3.871, 13.246], [-6.655, 0.55, 13.361], [-8.372, -2.673, 12.911], [-2.643, 1.36, 13.327], [-12.106, -1.366, 13.387], [-5.055, -1.33, 13.29], [-9.964, -2.596, 13.585], [-4.118, 1.775, 13.698], [-6.535, -0.967, 13.234], [-13.675, -0.846, 14.068], [-2.136, 0.314, 14.3], [-7.362, -1.843, 14.264], [-3.771, 4.758, 16.329], [-1.631, 2.916, 16.341], [-6.382, 3.769, 16.354], [-4.279, 1.954, 16.318], [-8.984, 2.851, 16.373], [-6.849, 1.023, 16.357], [-11.6, 1.938, 16.332], [-9.495, 0.092, 16.381], [-14.149, 1.003, 16.32], [-12.07, -0.818, 16.319], [-2.689, 1.604, 18.452], [-2.219, 4.409, 18.426], [-5.278, 0.722, 18.441], [-4.769, 3.473, 18.415], [-7.876, -0.244, 18.447], [-7.401, 2.539, 18.448], [-10.478, -1.159, 18.463], [-10.006, 1.62, 18.446], [-13.089, -2.054, 18.441], [-12.597, 0.687, 18.431], [-3.222, 3.144, 20.552], [-1.105, 1.3, 20.552], [-5.823, 2.222, 20.552], [-3.706, 0.378, 20.552], [-8.424, 1.3, 20.552], [-6.306, -0.544, 20.552], [-11.025, 0.378, 20.552], [-8.907, -1.466, 20.552], [-13.625, -0.544, 20.552], [-11.508, -2.389, 20.552], [-3.767, 4.681, 22.739], [-1.65, 2.837, 22.739], [-6.368, 3.759, 22.739], [-4.25, 1.915, 22.739], [-8.969, 2.837, 22.739], [-6.851, 0.992, 22.739], [-11.57, 1.915, 22.739], [-9.452, 0.07, 22.739], [-14.17, 0.992, 22.739], [-12.053, -0.852, 22.739]]}, "structure_relaxed_by_DFT": {"cell_angstrom": [[-1.635, 4.611, 0.0], [-13.004, -4.611, 0.0], [0.0, 0.0, 28.239]], "elements": ["O", "O", "Al", "P", "O", "O", "O", "O", "Al", "P", "O", "O", "O", "O", "P", "Al", "O", "O", "O", "O", "Al", "P", "O", "O", "O", "O", "Al", "P", "O", "O", "O", "O", "P", "Al", "O", "O", "O", "O", "Al", "P", "O", "O", "O", "O", "Al", "P", "O", "O", "O", "O", "P", "Al", "O", "O", "Rh", "Rh", "Rh", "Rh", "Rh", "Rh", "Rh", "Rh", "Rh", "Rh", "Rh", "Rh", "Rh", "Rh", "Rh", "Rh", "Rh", "Rh", "Rh", "Rh", "Rh", "Rh", "Rh", "Rh", "Rh", "Rh", "Rh", "Rh", "Rh", "Rh", "Rh", "Rh", "Rh", "Rh", "Rh", "Rh", "Rh", "Rh", "Rh", "Rh"], "positions_angstrom": [[-1.717, 0.103, 5.5], [-8.666, -0.375, 5.698], [-10.153, 0.272, 6.578], [-2.865, 0.334, 6.524], [-6.642, 1.108, 6.206], [-12.234, -3.357, 6.301], [-3.799, -0.872, 6.6], [-11.198, -1.119, 6.672], [-0.454, 0.154, 6.848], [-7.737, 0.216, 6.794], [-3.781, 1.554, 6.367], [-9.745, -3.112, 6.532], [-1.946, 0.547, 7.758], [-8.841, 1.001, 7.563], [-11.101, -2.605, 7.008], [-5.375, 2.04, 6.966], [-7.082, -0.817, 7.722], [-1.296, 3.596, 7.93], [-11.295, -2.778, 8.524], [-5.792, 1.951, 8.684], [-7.218, -1.161, 9.461], [-1.533, 3.453, 9.464], [-3.398, -0.469, 9.555], [-10.554, -0.31, 9.564], [-2.412, 2.233, 9.752], [-8.168, -2.576, 9.836], [-11.553, -1.703, 9.888], [-5.867, 2.903, 9.888], [-0.629, 0.097, 9.94], [-8.134, 0.2, 10.093], [-13.193, -1.259, 10.157], [-5.646, -1.232, 10.119], [-9.576, 0.612, 10.323], [-2.258, 0.603, 10.261], [-5.369, 2.145, 11.128], [-11.079, -2.55, 11.351], [-9.878, 0.552, 11.85], [-2.722, 0.67, 11.936], [-5.636, 1.957, 12.847], [-11.375, -2.614, 12.862], [-1.818, 2.65, 13.19], [-7.357, -1.479, 11.992], [-12.139, -3.88, 13.229], [-6.673, 0.567, 13.307], [-8.37, -2.668, 12.915], [-2.652, 1.368, 13.297], [-12.126, -1.373, 13.311], [-5.065, -1.301, 13.234], [-9.974, -2.59, 13.556], [-4.12, 1.794, 13.689], [-6.546, -0.949, 13.191], [-13.687, -0.871, 14.045], [-2.13, 0.328, 14.26], [-7.356, -1.823, 14.226], [-3.762, 4.762, 16.287], [-1.609, 2.908, 16.305], [-6.365, 3.773, 16.326], [-4.271, 1.95, 16.267], [-8.963, 2.87, 16.332], [-6.851, 1.034, 16.329], [-11.581, 1.945, 16.287], [-9.463, 0.09, 16.338], [-14.14, 1.011, 16.281], [-12.032, -0.809, 16.284], [-2.681, 1.623, 18.405], [-2.201, 4.407, 18.397], [-5.261, 0.719, 18.408], [-4.759, 3.478, 18.381], [-7.868, -0.229, 18.418], [-7.386, 2.552, 18.417], [-10.468, -1.156, 18.423], [-9.994, 1.623, 18.412], [-13.07, -2.064, 18.408], [-12.588, 0.699, 18.402], [-3.21, 3.148, 20.496], [-1.093, 1.303, 20.496], [-5.811, 2.225, 20.496], [-3.693, 0.381, 20.496], [-8.412, 1.303, 20.496], [-6.294, -0.541, 20.496], [-11.012, 0.381, 20.496], [-8.895, -1.463, 20.496], [-13.613, -0.541, 20.496], [-11.495, -2.385, 20.496], [-3.755, 4.684, 22.683], [-1.638, 2.84, 22.683], [-6.356, 3.762, 22.683], [-4.238, 1.918, 22.683], [-8.957, 2.84, 22.683], [-6.839, 0.996, 22.683], [-11.557, 1.918, 22.683], [-9.44, 0.074, 22.683], [-14.158, 0.996, 22.683], [-12.04, -0.848, 22.683]]}, "notes_on_the_results": {"warnings": ["The face's reconstructions come from short searches, so the film or the bare face may prefer yet another.", "To fit the cell, the film's area is enlarged by over 5%. The metal's surface energy is that strained film's. The comparison with measurements used unstrained ones, so it doesn't test this one.", "The work to part, the contact angle and any cap on the work of adhesion are the strained film's too. A thick film or a drop would shed the strain, and its values would need a less strained cell."]}, "run_times": ["search of a film's placings with PET-MAD (94 atoms): 191 s on 16 vCPUs (AMD EPYC).", "r²SCAN+rVV10 relaxation of a slab, 5 runs (40 to 94 atoms): 72 to 617 s each on 16 vCPUs (AMD EPYC, Intel Xeon).", "r²SCAN+rVV10 single point of a bare slab, 2 runs (54 atoms): 12 to 13 s each on 16 vCPUs (AMD EPYC).", "r²SCAN+rVV10 single point of a bare film in the DFT code, 2 runs (40 atoms): 25 to 28 s each on 16 vCPUs (AMD EPYC).", "r²SCAN+rVV10 single point of a joined cell, 2 runs (94 atoms): 40 to 66 s each on 16 vCPUs (AMD EPYC, Intel Xeon).", "r²SCAN+rVV10 single point of a crystal (18 atoms): 4 s on 16 vCPUs (AMD EPYC).", "HSE06 single point of a crystal (18 atoms): 16 s on 16 vCPUs (Intel Xeon).", "search of a film's placings with PET-MAD (94 atoms): 96 s on 16 vCPUs (AMD EPYC).", "r²SCAN+rVV10 relaxation of a joined cell (94 atoms): 184 s on 16 vCPUs (AMD EPYC).", "r²SCAN+rVV10 relaxation of a bare slab, 3 runs (54 atoms): 35 to 438 s each on 16 vCPUs (AMD EPYC, Intel Xeon).", "r²SCAN+rVV10 relaxation of a bare film in the DFT code, 2 runs (40 atoms): 64 to 293 s each on 16 vCPUs (AMD EPYC, Intel Xeon).", "r²SCAN+rVV10 relaxation of a metal's crystal and slab, 4 runs (8 atoms): 24 to 79 s each on 16 vCPUs (AMD EPYC, Intel Xeon)."]}